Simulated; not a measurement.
{"formula": "Ca6Cu2Al", "space_group": "Immm", "property": "plasma frequency and Fermi velocity", "method": {"name": "r²SCAN", "program": "The DFT code and BoltzTraP2 26.3.1", "known_error": "In our tests on 28 metals, its plasma frequencies missed the measured ones by 13% in the median and were mostly too high, most of all in the magnets Fe and FeSn, at 1.7 and 2.6 times the measured."}, "notes": ["BoltzTraP2 interpolated the bands from 476 irreducible k-points. The sums over the Fermi surface are at 300 K, without spin–orbit coupling. The plasma frequency is Drude's, unscreened. All electrons are taken to have one mean free path λ, which isn't calculated. Correlations that make electrons heavier are left out."], "structure": {"cell": {"a": 9.728, "b": 10.067, "c": 10.776}, "sites": [["Ca", "8l", 0, 0.3057, 0.2382], ["Ca", "8m", 0.2006, 0, 0.1739], ["Ca", "8n", 0.2842, 0.3161, 0], ["Cu", "4g", 0, 0.1297, 0], ["Cu", "4i", 0, 0, 0.3867], ["Al", "2b", 0, 0.5, 0.5], ["Al", "2d", 0.5, 0, 0.5]], "relaxed_in": "r²SCAN", "starting_structure": "a calculated one from the Alexandria database"}, "values": {"plasma_frequency_eV": 2.26, "rms_fermi_velocity_1e5_m_per_s": 2.99, "resistivity_times_mean_free_path_1e-16_ohm_m2": 32.9, "lowest_plasma_frequency_eV": 1.69, "highest_plasma_frequency_eV": 2.98, "resistivity_times_mean_free_path_along_best_axis_1e-16_ohm_m2": 21.3, "resistivity_times_mean_free_path_along_worst_axis_1e-16_ohm_m2": 48.4}, "ground_state": {"method": "r²SCAN", "program": "dft", "energy_above_hull_meV_per_atom": 39, "magnetic_order": "none"}, "notes_on_the_results": {"notes": ["The plasma frequency is 2.98 eV along b, 1.88 along a and 1.69 along c, with a root mean square of 2.26. On their own k-mesh, these sums have 0.64 states per eV and atom at the Fermi level.", "The resistivity times λ is 21.3 × 10⁻¹⁶ Ω m² along b, 42.5 along a and 48.4 along c, with a harmonic mean of 32.9."]}, "run_times": {"this_property": ["r²SCAN single point with band energies, 7 runs (18 atoms, 96 k-points): from 13 s (bands at 38 k-points) to 2.4 min (bands at 476 k-points) on 16 vCPUs, summing to 6.0 min.", "BoltzTraP2, band interpolation and Boltzmann transport, 4 runs (18 atoms): from 3 s (12 bands, 38 irreducible k-points) to 4 s (13 bands, 476 irreducible k-points) on 4 vCPUs (Intel Xeon), summing to 14 s.", "Together these used 97 vCPU-minutes."]}}